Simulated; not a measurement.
{"molecule": "SnF(OH)", "what": "The cross section and rate for the ionisation of fluoro(hydroxo)tin by electrons, with its polarisability, in the gas", "formula": "HFOSn", "ligands": {"OH": "hydroxo"}, "about": "Each species is calculated as one molecule in vacuum, in its lowest form found. Molecules are chosen to fill series, and some have never been made.", "series": ["The ions of MF(OH), in the gas", "The ions of Sn(OH)X, in the gas", "The ions of SnFX, in the gas", "The ions of SnFₙ(OH), in the gas", "The ions of SnF₂₋ₙ(OH)ₙ, in the gas", "The ions of SnF(OH)ₙ, in the gas"], "method": {"structure": "The lowest form found of the neutral, a singlet, from starts that the learned potential OrbMol-v2 proposed. It was relaxed in ωB97X-D3(BJ), in PySCF.", "cross_section": "The binary-encounter-Bethe (BEB) model of Kim and Rudd (Phys. Rev. A 50, 3954), a formula with no fitted constant, on the binding and kinetic energies of Hartree–Fock orbitals from PySCF 2.15.1. Those are in def2-TZVP. The level with the largest share (88%) of the orbital that ωB97X-D3(BJ)'s ion lacks is moved to ωB97M-V's vertical ionisation energy, as is any that lies above that, and the others keep Hartree–Fock's energies, which are often too deep. The rates depend strongly on those levels, so they're rougher than the peak. It's the total over all the ions that a collision gives, but leaves out excitation followed by autoionisation. Orbitals of like energies are listed together. Atoms beyond Ne have that basis uncontracted, and SBKJC core potentials, after Huo and Kim (Chem. Phys. Lett. 319, 576). Ionisation from those cores is left out.", "on_G₀W₀'s_levels": "The same sum, on ωB97X-D3(BJ)'s orbitals in that basis, with their binding energies from PySCF's G₀W₀ (density-fitted, by analytic continuation), and with no level moved. Each estimates a band of the photoelectron spectrum, without spin–orbit coupling, though beyond about 20 eV a real band often breaks up into satellites. Levels that DFT puts deeper than 40 eV only keep DFT's energies, and are marked so. A level's make-up is Löwdin's, in the free atoms' orbitals.", "dipole_and_polarisability": "ωB97M-V without its VV10 term, in PySCF, with all electrons in x2c-TZVPPall and diffuse functions. The polarisability is the electronic part alone, from the dipole in small static fields."}, "checks_against_measurements": ["On 13 measured peak cross sections of main-group molecules (etchants, CO2 and halides of Si, Ga, Ge and Sn), BEB on Hartree–Fock's levels is off by a mean of 1.54 Å² (20.6%), and it misses the limits that were set beforehand (20% in values, 50% in their differences, and 85% of those with the right sign). Its mean signed error is -9.8%, and its largest is 3.71 Å². Its differences between related molecules are 38% off, and 10 of the 11 that are clearly not zero have the right sign. On those 13, BEB on G₀W₀'s levels is off by 22.7%, and misses the limits too. On 7 more (alcohols, oxides of nitrogen and C2H2), which are too few to judge, the two are off by 12.5% and 20.6%, or 16.1% and 19.5% with a rough value for SiMe4.", "The rates, and the cross sections away from the peak, aren't checked.", "On 240 measured photoelectron bands up to 20 eV, of 50 small closed-shell molecules with no metal (matched in order), G₀W₀ is off by a mean of 0.24 eV (1.6%) and at most 1.0 eV, which passes the limit of 3% that was set beforehand. On 58 measured first bands of closed shells, many with heavy atoms, G₀W₀ is off by a mean of 0.15 eV (1.3%) and at most 0.5 eV, which passes the limit of 3% that was set beforehand. Radicals' aren't checked.", "On 16 measured polarisabilities (of hydrides, halides, three metallocenes and OsO4), ωB97M-V is off by a mean of 0.31 Å³ (3.6%), which passes the limit of 6% that was set beforehand, as do its trends. It had no case like this one, so this counts as unchecked."], "vertical_ionisation_energy_eV": {"ωB97M-V": 10.64, "PBE0-D3(BJ)": 10.5, "r²SCAN-D4": 10.4, "B2GP-PLYP-D3(BJ)": 10.72, "CCSD(T)": 10.74}, "Hartree–Fock_orbitals_[binding_eV,kinetic_eV,electrons]": [[10.7, 24.4, 2, "moved to the ionisation energy"], [13.3, 56.2, 2], [14.0, 62.4, 2], [16.0, 78.6, 4], [17.2, 62.9, 2], [18.7, 46.3, 2], [35.2, 72.0, 2], [40.7, 104.0, 2], [558.9, 794.5, 2], [713.6, 1013.4, 2]], "BEB_cross_section_Å²": {"12 eV": 0.182, "15 eV": 0.693, "20 eV": 1.91, "30 eV": 3.85, "50 eV": 5.52, "70 eV": 6.02, "100 eV": 6.04, "200 eV": 5.05, "500 eV": 3.11, "1000 eV": 1.92}, "its_peak": {"eV": 84, "Å²": 6.09}, "BEB_rate_coefficient_for_Maxwellian_electrons_m³_per_s": {"kT = 2 eV": {"value": 1.1e-16, "with_the_methods'_highest_and_lowest_ionisation_energies": [1e-16, 1.2e-16]}, "kT = 3 eV": {"value": 9.7e-16, "with_the_methods'_highest_and_lowest_ionisation_energies": [9.3e-16, 1e-15]}, "kT = 5 eV": {"value": 6.8e-15, "with_the_methods'_highest_and_lowest_ionisation_energies": [6.7e-15, 7.2e-15]}, "kT = 10 eV": {"value": 3.8e-14, "with_the_methods'_highest_and_lowest_ionisation_energies": [3.8e-14, 3.9e-14]}}, "on_G₀W₀'s_levels": {"G₀W₀_levels_[binding_eV,kinetic_eV,electrons,make-up]": [[10.7, 34.4, 2, "40% Sn 5s, 24% O 2p"], [11.7, 57.6, 2, "90% O 2p"], [12.6, 66.6, 2, "53% O 2p, 34% F 2p"], [13.9, 76.6, 4, "88% F 2p"], [15.5, 62.2, 2, "45% F 2p, 31% O 2p"], [17.3, 40.9, 2, "46% O 2p, 30% Sn 5s"], [30.2, 72.6, 2, "74% O 2s"], [34.7, 104.4, 2, "91% F 2s"], [522.5, 793.9, 2, "100% O 1s", "DFT's"], [672.0, 1012.9, 2, "100% F 1s", "DFT's"]], "BEB_cross_section_Å²": {"12 eV": 0.156, "15 eV": 0.865, "20 eV": 2.36, "30 eV": 4.47, "50 eV": 6.33, "70 eV": 6.87, "100 eV": 6.87, "200 eV": 5.72, "500 eV": 3.5, "1000 eV": 2.16}, "its_peak": {"eV": 84, "Å²": 6.94}, "BEB_rate_coefficient_for_Maxwellian_electrons_m³_per_s": {"kT = 2 eV": 1.2e-16, "kT = 3 eV": 1.2e-15, "kT = 5 eV": 8.2e-15, "kT = 10 eV": 4.5e-14}, "agreement": "Its first level, at 10.70 eV, is 1% above ωB97M-V's vertical ionisation energy. Its peak is 14% above that on Hartree–Fock's levels, and its rate at kT = 3 eV is 20% above theirs."}, "in_ωB97M-V": {"dipole_moment_D": 1.94, "mean_polarisability_Å³": 6.43}, "atoms_in_ωB97X-D3(BJ)_Å": "Sn 0.000 0.000 0.000; F 0.890 0.606 -1.628; O 1.364 0.734 1.202; H 2.094 1.180 0.759", "run_times": ["ωB97X-D3(BJ) relaxations of a neutral species, with its vibrations, and its single points in four functionals and with spin–orbit coupling, and its ions at that structure, its Hartree–Fock orbitals and its dipole in small fields, in PySCF (4 atoms): 219 s on 4 vCPUs (AMD EPYC).", "ωB97X-D3(BJ) single points of a neutral and its cation, with the neutral's Hartree–Fock orbitals and G0W0 levels, in PySCF (4 atoms): 23 s on 4 vCPUs (Intel Xeon)."]}